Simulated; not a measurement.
{"formula": "Pd3Pt4In", "space_group": "I4/mmm", "property": "optical response and colour of a metal", "method": {"name": "r²SCAN", "program": "dft", "known_error": "In our tests on 21 metals, its reflectance near 633 nm missed the measured one by 4 percentage points in the median, but by 19 to 28 in copper, TiN and AuAl₂, and in an earlier test by 38 in VN."}, "notes": ["The spectrum is that of independent particles, without local fields or spin–orbit coupling. The free electrons' damping isn't calculated, but taken as 0.1 eV. The transitions between bands are smeared by 0.1 eV, and their lifetimes, which would smooth peaks and dips, are left out.", "A reflectance is a flat surface's at normal incidence, and the colour is that of its mirror reflection in daylight. They and ε are means over polarisations. The film is free-standing and has that mean ε, and the sunlight is AM1.5G. The sphere is far smaller than the wavelength, and a value for a range is a mean over photon energy.", "These are the figures of the magnetic order that is given, and can change much with that order. The plasma energy and colour can be far off if the moments are false.", "The lowest plasmon is taken as the first energy at which ε₁ rises through zero with an ε₂ under 2, or under 5 if that zero is sharp. The strongest peak of energy loss can lie far higher. Over 8 eV ε₁ often grazes zero, so the plasmon can be many eV wide, and another zero could have counted. Its energy hasn't been tested against measurement."], "caution": "The crystal's structure or ground state is in some doubt; see the notes after the results.", "structure": {"cell": {"a": 3.94, "c": 16.05}, "sites": [["Pd", "2a", 0, 0, 0], ["Pd", "4e", 0, 0, 0.2485], ["Pt", "8g", 0, 0.5, 0.1268], ["In", "2b", 0, 0, 0.5]], "relaxed_in": "r²SCAN", "starting_structure": "a calculated one from the Alexandria database"}, "values": {"unscreened_plasma_energy_of_free_electrons_eV": 4.75, "least_unscreened_plasma_energy_over_polarisations_eV": 3.32, "polarisation_of_plasmon_and_onset": "across c", "lowest_plasmon_eV": 23.92, "interband_onset_eV": null, "reflectance_percent": {"450 nm": 64, "550 nm": 69, "633 nm": 72, "650 nm": 72}, "permittivity_at_633_nm": {"ε1": -17, "ε2": 23}, "interband_ε2": {"0.5 eV": 115, "0.75 eV": 66, "1 eV": 57, "1.25 eV": 43, "1.5 eV": 35, "2 eV": 22, "3 eV": 11, "5 eV": 4.6}, "plasmonic_quality_−ε1/ε2_at_633_nm": 0.72, "colour_CIELAB": {"L*": 87, "a*": 1, "b*": 4, "C*": 4}, "sunlight_absorbed_by_an_opaque_piece_percent": 28, "daylight_through_a_10_nm_film_percent": 20, "width_of_hyperbolic_range_eV": 0.0, "absorption_of_a_small_sphere_in_water_um2_per_um3": {"400 to 700 nm": 14, "700 to 1350 nm": 3.0}, "mean_interband_ε2_from_800_to_2500_nm": 58}, "ground_state": {"method": "r²SCAN", "program": "dft", "energy_above_hull_meV_per_atom": 18, "magnetic_order": "ferromagnetic", "kind_of_order_is_decided_in_this_method": false}, "notes_on_the_results": {"notes": ["The free electrons' plasma energy is 4.75 eV (5.3 across c and 3.3 along c). The plasmon is given for light polarised across c, where the crystal conducts best. That polarisation's ε₁ first rises through zero at 5.49 eV, but with an ε₂ of 4.4 that is too damped to count as a plasmon. With such a loss a zero counts only if its width is under a fifth of its energy, and this one's width is 4.01 eV. The lowest zero that is sharp, or has little loss, is the plasmon at 23.92 eV.", "Up to 8 eV, the mean ε₂ of the transitions between bands has a local peak of 5.4 at 6.2 eV. For light polarised across c, the ε₂ of the transitions between bands is already over 1 at 0.3 eV, the lowest energy that is looked at, so no onset is given. A clear window, in which it stays under 1 just above the plasmon, is looked for only where the plasmon lies under 5 eV.", "At 633 nm, depending on the polarisation, it reflects 73% across c and 70% along c, a contrast of 3 points.", "Between 0.5 and 5 eV, a small sphere of it in water absorbs with its most prominent peak at 4.79 eV, where its cross-section for each volume is 94 μm² per μm³ and ε is −1.7 + 4.7i for the polarisation that absorbs most. The sphere's plasmon needs ε₁ near −3.5 and a small ε₂.", "From 6.26 eV to 7.30 eV, ε₁ is negative for one polarisation and positive for another, and that is the widest of several such stretches. But to count as hyperbolic it has to be larger in size than ε₂ in both, and no such range is 0.05 eV wide. Within that stretch it comes nearest at 6.72 eV, where ε is −0.75 + 4.8i across c and 0.68 + 4.6i along c.", "The remaining notes are on the crystal's structure and ground state.", "The magnetic order is undecided, since the lowest states are too close to rank with confidence. DFT often gives a metal weak moments that the real one lacks, so this one's may not be real.", "The moments vanish in a run with spin–orbit coupling, so the magnetic order that is given may exist only without it."]}, "run_times": {"this_property": ["r²SCAN single point with independent-particle optics (8 atoms, 675 k-points, 145 bands, k·p interpolation between the k-points, spin-polarised): 3.0 min on 4 vCPUs (AMD EPYC)."]}}